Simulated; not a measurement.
{"formula": "InSn2SbTe5", "space_group": "Cmc2_1", "property": "one free layer's structure and bands, and the energy to peel it off the crystal", "method": {"name": "r²SCAN+rVV10, with HSE06 for the gap that is marked so", "program": "dft", "known_error": "In our tests its exfoliation energies lay within the wide scatter of measurements for three crystals and 35% under the one measurement for a fourth, the gaps of 11 monolayers were on average a fifth narrower than tunnelling spectra give on a substrate (which itself narrows them), and the ionisation energies of three dichalcogenides were within 0.15 eV of the usual values on a substrate, so that with the narrow gaps their affinities came out 0.4 to 0.6 eV too large, while wide-gap BN's ionisation energy was 1.5 eV too small. Those tests were all without HSE06."}, "notes": ["Energies are for each Å² that the layer has in the crystal.", "X lies along the layer's a, and Y along its b.", "The layer's other figures leave out spin–orbit coupling.", "The layer was relaxed with about 14 Å of vacuum between its images, keeping its symmetry, and wasn't tested for distortions or unstable vibrations.", "The space group and the ground state are the bulk crystal's, as are the sizes of the errors in the later notes, though their warnings about the method hold for the layer too.", "The remaining notes are on the crystal's structure and ground state.", "Without spin–orbit coupling, a narrow gap in r²SCAN+rVV10 of a compound of Sb, Te, Hg or Tl can be too wide as well as too narrow.", "With spin–orbit coupling a gap in r²SCAN+rVV10 is usually too narrow, so it needn't be nearer the real one than the gap without."], "caution": "Some of these results are doubtful; see the notes after them.", "values": {"exfoliation_energy_meV_per_Å2": null, "exfoliation_energy_without_relaxing_the_layer_meV_per_Å2": 46.3, "layer_band_gap_eV": null, "layer_spacing_in_the_crystal_Å": 9.72, "shortest_contact_between_layers_Å": 3.69}, "structure": {"free_layer": {"layer_group_in_its_standard_setting": "pm2_1b", "cell": {"a": 4.27, "b": 12.456, "gamma": 90.0}, "columns": ["element", "x", "y", "height_Å"], "atoms": [["In", 0.0, 0.9328, -2.316], ["In", 0.0, 0.4328, 2.316], ["Sn", 0.0, 0.4491, -5.009], ["Sn", 0.5, 0.7463, -0.031], ["Sn", 0.5, 0.2463, 0.031], ["Sn", 0.0, 0.9491, 5.009], ["Sb", 0.5, 0.1893, -3.439], ["Sb", 0.5, 0.6893, 3.439], ["Te", 0.5, 0.2997, -5.931], ["Te", 0.0, 0.0452, -4.702], ["Te", 0.0, 0.3508, -2.409], ["Te", 0.0, 0.7075, -2.078], ["Te", 0.5, 0.9876, -0.589], ["Te", 0.5, 0.4876, 0.589], ["Te", 0.0, 0.2075, 2.078], ["Te", 0.0, 0.8508, 2.409], ["Te", 0.0, 0.5452, 4.702], ["Te", 0.5, 0.7997, 5.931]], "relaxed_in": "r²SCAN+rVV10"}, "bulk_crystal": {"cell": {"a": 4.319, "b": 19.449, "c": 14.233}, "sites": [["In", "4a", 0, 0.0545, 0], ["Sn", "4a", 0, 0.3593, 0.2413], ["Sn", "4a", 0, 0.3796, 0.8864], ["Sb", "4a", 0, 0.2982, 0.5991], ["Te", "4a", 0, 0.0182, 0.3348], ["Te", "4a", 0, 0.1465, 0.5953], ["Te", "4a", 0, 0.1958, 0.9502], ["Te", "4a", 0, 0.2049, 0.2562], ["Te", "4a", 0, 0.4645, 0.6209]], "relaxed_in": "r²SCAN+rVV10", "starting_structure": "a calculated one from the Alexandria database"}}, "ground_state": {"method": "r²SCAN+rVV10", "program": "dft", "energy_above_hull_meV_per_atom": 32, "magnetic_order": "none"}, "notes_on_the_results": {"notes": ["As the free layer relaxes it breaks or forms bonds (Sn–Te goes from 4.51 to 3.06 Å), so it's no longer the crystal's layer. The state of the free layer is in doubt, since its cell was still changing at our limit on its steps. So the relaxed layer's figures are unreliable, and none is given as a value. Its structure is given as its runs left it.", "The layer changes its shape when it's freed, with atoms moving by up to 3.1 Å.", "Where the edges lie is less sure than the gap, since other valleys may come close.", "In HSE06, by the DFT code, at the same positions and without spin–orbit coupling, the layer's gap is 0.96 eV, indirect by 0.15 eV. The crystal's gap in HSE06 is 1.09 eV.", "In the DFT code's r²SCAN+rVV10, the layer's gap is 0.60 eV with spin–orbit coupling and 0.72 eV without. The edges weren't searched for, so the gap with it may be narrower.", "The shortest contact between the crystal's layers is Sn–Te, which may be partly a chemical bond, unlike those in the van der Waals crystals of our tests.", "The remaining notes are on the crystal's structure and ground state.", "The ground state's band edges weren't searched for again with spin–orbit coupling, so its gap with that may be too wide."]}, "run_times": {"this_property": ["r²SCAN+rVV10 single point, 5 runs (18 atoms): from 24 s (21 k-points, cell with vacuum) to 52 s (84 k-points) on 16 vCPUs (Intel Xeon), summing to 2.9 min.", "r²SCAN+rVV10 single point (18 atoms, 10 k-points, cell with vacuum): 40 s on 4 vCPUs (Intel Xeon).", "r²SCAN+rVV10 relaxation in a fixed cell, 11 runs (18 atoms, 21 k-points, cell with vacuum): from 34 s (6 steps) to 2.3 min (19 steps) on 16 vCPUs (Intel Xeon), summing to 11 min.", "r²SCAN+rVV10 single point with band energies, 4 runs (18 atoms, cell with vacuum): from 41 s (16 k-points, bands at 16 k-points) to 4.9 min (16 k-points, bands at 55 k-points) on 16 vCPUs (Intel Xeon), summing to 8.0 min.", "HSE06 single point with band energies, 2 runs (18 atoms): 44 s (24 k-points, bands at 7 k-points) and 47 s (6 k-points, bands at 2 k-points, cell with vacuum) on 32 vCPUs.", "r²SCAN+rVV10+SOC single point with band energies (18 atoms, 10 k-points, bands at 14 k-points, cell with vacuum): 2.4 min on 16 vCPUs (Intel Xeon).", "Together these used 7.3 vCPU-hours."]}}